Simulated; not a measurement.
{"material": "amorphous Ta₆₅Al₂₇Ti₈ oxide", "nominal_atomic_percent": {"Al": 8.46, "O": 68.65, "Ta": 20.38, "Ti": 2.51}, "how_its_cells_were_made": "The learned potential PET-MAD-S 1.6 cooled 6 melts of about 100 atoms (starting temperature 3800 to 4400 K) at 84 to 98 K/ps, with its pressure corrected to DFT's, to 45% of their starting temperature, and then to 300 K in a few ps. VASP, in r²SCAN+rVV10 without spin, then relaxed each glass's atoms and volume at 0 K. Springs kept the hot anions from pairing. So fast a quench leaves more disorder than a real glass has, and the composition may really crystallise or unmix.", "cell": "Number 1 of 6. One cell's values scatter about the glass's.", "atoms_in_the_cell": {"Al": 8, "O": 68, "Ta": 20, "Ti": 3}, "structure": {"method": "A learned potential's quench, last relaxed in r²SCAN+rVV10 by our DFT code.", "cubic_cell_side_angstrom": 10.812, "positions_angstrom": {"Al": [[0.21, 9.83, 3.55], [5.56, 0.61, 8.93], [7.9, 9.49, 3.53], [0.84, 8.5, 0.68], [7.75, 3.61, 4.65], [2.91, 0.99, 10.35], [9.84, 7.2, 2.63], [2.58, 0.69, 4.38]], "O": [[0.1, 8.59, 2.35], [2.24, 4.07, 2.07], [10.12, 2.77, 8.51], [0.86, 0.61, 3.95], [0.05, 7.62, 10.01], [6.04, 3.34, 5.12], [6.53, 1.6, 9.97], [10.52, 2.88, 3.41], [10.31, 4.26, 1.29], [0.33, 1.77, 6.26], [3.21, 5.66, 8.23], [3.56, 2.08, 3.76], [9.02, 1.4, 1.15], [7.41, 5.33, 5.34], [1.51, 4.66, 10.14], [4.21, 10.69, 9.83], [3.48, 6.21, 5.64], [2.99, 8.58, 8.59], [2.5, 9.07, 0.44], [3.85, 7.52, 2.91], [8.44, 7.74, 3.59], [1.57, 1.04, 9.25], [9.74, 5.63, 9.13], [5.43, 2.12, 1.61], [8.16, 9.54, 1.7], [1.68, 4.28, 4.83], [8.85, 0.7, 6.33], [7.63, 3.7, 0.57], [7.98, 4.36, 3.06], [2.29, 3.43, 7.88], [4.54, 4.32, 1.05], [5.77, 8.83, 0.27], [8.4, 8.99, 10.15], [9.76, 7.18, 5.78], [0.01, 10.11, 0.43], [1.72, 7.11, 6.93], [0.87, 8.86, 4.83], [7.39, 6.75, 10.0], [6.57, 10.31, 8.07], [4.39, 8.74, 6.09], [0.3, 4.95, 6.97], [8.29, 2.05, 3.8], [3.88, 6.83, 0.21], [5.98, 0.71, 5.5], [7.79, 7.05, 7.51], [3.11, 1.02, 6.01], [2.65, 1.25, 1.27], [5.15, 7.51, 8.82], [1.1, 6.66, 1.14], [6.12, 9.49, 3.34], [9.69, 8.67, 7.76], [0.78, 10.08, 7.24], [7.65, 4.47, 8.08], [5.9, 7.11, 4.7], [5.44, 6.02, 7.0], [6.34, 6.64, 1.74], [3.77, 2.59, 10.22], [5.35, 4.51, 9.48], [3.36, 10.05, 3.85], [3.95, 3.91, 6.08], [4.55, 4.99, 3.45], [10.65, 5.93, 3.49], [9.08, 3.33, 5.84], [9.4, 10.45, 3.96], [5.02, 1.85, 7.79], [9.12, 6.85, 1.06], [9.59, 0.34, 9.13], [7.56, 9.13, 5.47]], "Ta": [[7.38, 8.02, 0.83], [0.8, 4.4, 3.22], [3.85, 7.42, 7.32], [0.19, 0.9, 8.05], [0.09, 5.65, 10.81], [3.99, 8.63, 10.22], [4.58, 6.12, 1.8], [7.89, 7.16, 5.5], [4.64, 8.73, 4.13], [4.65, 2.04, 6.02], [9.89, 1.44, 4.86], [3.62, 2.66, 1.99], [9.51, 4.14, 7.57], [5.95, 3.11, 0.04], [9.11, 7.58, 9.08], [6.42, 5.84, 8.6], [0.39, 8.34, 6.5], [5.25, 5.2, 5.15], [8.86, 3.11, 2.0], [2.18, 4.93, 6.6]], "Ti": [[7.23, 10.64, 6.47], [9.25, 10.68, 0.1], [3.08, 4.13, 9.31]]}}, "density": {"method": "The volume that VASP's r²SCAN+rVV10 gave after the learned potential's quench.", "known_error": "It was 4% from the measured density (root mean square) in 45 oxide glasses and dense films.", "g_per_cm3": 6.66}, "thermal_conductivity": {"method": "Calculated by the harmonic theory of Allen and Feldman, in r²SCAN+rVV10 without spin, by our plane-wave PAW DFT code. That relaxed the cell's atoms again at its volume, to 0.003 eV/Å, and found its force constants by perturbation theory, at 500 eV and Γ. They were interpolated to 4×4×4 wavevectors, with the long-ranged forces of the Born charges. A mode's diffusivity sums its couplings to the others by the heat flux, and we gave that sum's delta function a Gaussian's standard deviation of 1.2 meV, which is four spacings of the lower half of the modes. The modes have Bose–Einstein statistics, and the structure is frozen at every temperature. Anharmonicity, the long free paths of sound waves, any electrons' heat and a film's interfaces are left out.", "known_error": "It usually reads low, and it failed its check on films. For about 55 bulk oxide glasses at room temperature, it gave a median 0.8 of the measured value, and 0.65 to 1.1 for eight in ten. About a quarter of those were measured as diffusivities, which we multiplied by our own heat capacities. For 19 oxide and nitride films the median was 0.8 too, but that range was 0.5 to 1.6, and it predicted the changes between one laboratory's films no better than assuming none. In–Zn and In–Ga–Zn oxides read 0.45 to 0.75, and no oxide of Hf or Zr could be checked. Other temperatures are nearly unchecked, and the cold values can be much lower still, as Si₃N₄'s was at 100 K.", "at_300_k_w_per_m_k": 0.7, "along_x_y_and_z_at_300_k_w_per_m_k": [0.715, 0.669, 0.715], "by_temperature_w_per_m_k": {"100 K": 0.333, "150 K": 0.465, "200 K": 0.565, "250 K": 0.642, "300 K": 0.7, "400 K": 0.778, "500 K": 0.825, "600 K": 0.855}}, "dielectric_response": {"method": "Perturbation theory in r²SCAN+rVV10 by our DFT code, on a shifted 2×2×2 mesh, with the ions' part from the harmonic modes at Γ. One soft mode can dominate that part in a cell.", "known_error": "These weren't themselves checked against measurements. In 356 oxide cells both constants were a median 2% above those of a method in VASP, whose static constant erred by about 25% against measured oxides. That one was 1.6 to 1.8 times too high for five of nine films with much La or Zr, and only 0.4 to 0.6 of the four highest measured constants, those of Nb₂O₅, SrTa₂O₆, LaLuO₃ and a bismuth borate.", "electronic_dielectric_constant": 4.06, "static_dielectric_constant": 14.8, "mean_born_charges_e": {"Al": 3.23, "O": -2.3, "Ta": 5.84, "Ti": 4.56}}, "run_times": ["r²SCAN+rVV10 relaxation, perturbation theory with a field and Allen–Feldman sums in our DFT code (99 atoms): 464 s on 16 vCPUs (AMD EPYC)."]}